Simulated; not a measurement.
{"formula": "Ti2VAlC", "space_group": "P4/mmm", "property": "electric field gradients and quadrupole couplings", "method": {"name": "r²SCAN", "program": "dft", "known_error": "In our tests on 74 crystals, none a known magnet or with a U, 83 quadrupole couplings lay typically 10% from the measured ones, but small ones can be far off, and in four salts with nearly degenerate d orbitals Fe's Mössbauer splittings were mostly 1.6 to 3 times too large."}, "notes": ["The gradients are for atoms at rest. Vzz is the tensor's principal value of largest size. A coupling is the size of eQVzz/h, for the isotope's tabulated quadrupole moment Q (Stone, IAEA, INDC(NDS)-0833, 2021).", "The gradients are those of the magnetic state, whose order, uneven filling of the orbitals or slight distortion can give a site a gradient or an asymmetry that the structure's symmetry forbids. Where it makes a site's atoms differ, the largest is given. An NQR line leaves out the hyperfine field of that order, which would split it.", "The remaining notes are on the crystal's structure and ground state.", "r²SCAN can give a metal moments that are too large, or that the real one lacks, and can choose the wrong order."], "caution": "Some of these results are doubtful; see the notes after them.", "structure": {"cell": {"a": 4.186, "c": 3.972}, "sites": [["Ti", "2e", 0, 0.5, 0.5], ["V", "1a", 0, 0, 0], ["Al", "1c", 0.5, 0.5, 0], ["C", "1b", 0, 0, 0.5]], "relaxed_in": "r²SCAN", "starting_structure": "a calculated one from the Alexandria database"}, "values": {"sites": {"Ti": {"Vzz_1e21_V_per_m2": -11.3, "asymmetry": 0.16, "isotope": "49Ti", "quadrupole_coupling_size_MHz": 67.7, "highest_NQR_line_MHz": 14.5}, "V": {"Vzz_1e21_V_per_m2": -13.2, "asymmetry": 0.0, "isotope": "51V", "quadrupole_coupling_size_MHz": 16.6, "highest_NQR_line_MHz": 3.55}, "Al": {"Vzz_1e21_V_per_m2": -0.13, "asymmetry": 0.0, "Vzz_axis": "along c", "isotope": "27Al", "quadrupole_coupling_size_MHz": 0.456, "highest_NQR_line_MHz": 0.137}, "C": {"Vzz_1e21_V_per_m2": -0.79, "asymmetry": 0.0}}}, "ground_state": {"method": "r²SCAN", "program": "dft", "energy_above_hull_meV_per_atom": 60, "magnetic_order": "antiferromagnetic"}, "notes_on_the_results": {"notes": ["By Löwdin's projections, Al's p orbital along the axis of Vzz holds 0.91 electrons, and the two across it 0.92 each on average. These counts move charge from anions to cations, so they compare only between sites with like neighbours, and to about 0.03 electron. In our tests an imbalance of under 0.2 electron followed the gradient poorly.", "At Ti, V and C, a coarser mesh of k-points may change the gradient by up to a quarter, or by 0.04 × 10²¹ V/m² where it is small."]}, "run_times": {"this_property": ["r²SCAN single point with electric field gradients, 2 runs (10 atoms, spin-polarised): 18 s (1,296 k-points) and 27 s (2,744 k-points) on 16 vCPUs (AMD EPYC).", "r²SCAN single point (10 atoms, 648 k-points, spin-polarised): 28 s on 4 vCPUs (AMD EPYC).", "Together these used 14 vCPU-minutes."]}}